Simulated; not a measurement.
{"material": "amorphous Sn₃₇Zn₃₂Al₃₁ oxide", "family": "amorphous oxide semiconductors", "design": {"base": "Zn", "second": "Al", "second_percent": 31, "third": "Sn", "third_percent": 37, "fourth": null, "fourth_percent": 0}, "nominal_atomic_percent": {"Al": 12.28, "O": 60.4, "Sn": 14.65, "Zn": 12.67}, "method": "The learned potential PET-MAD-S 1.6 cooled 6 melts of about 98 atoms (starting temperature 3300 to 3900 K) at 72 to 86 K/ps, with its pressure corrected to DFT's, to 45% of their starting temperature, and then to 300 K in a few ps. r²SCAN+rVV10 then relaxed each glass's atoms and volume at 0 K. Springs kept the hot anions from pairing. So fast a quench leaves more disorder than a real glass has, and the composition may really crystallise or unmix. VASP then calculated the cells in r²SCAN+rVV10 at one k-point, without spin. A cell counts as relaxed if no force is over 0.15 eV/Å. A learned potential proposes how the ions follow a strain or a field, and directions in which it slides are pinned. That can leave one cell's modulus a fifth too high. The moduli are Voigt's averages, an upper bound. Neighbours are counted within 1.32 times the cation's usual distance to its three nearest anions, and their means are over the cations. The mean bond length averages each kind of bond's median. The formation energy is from the elements' crystals and molecules, whose runs had their own cutoff and k-meshes, with no correction. The electrons' responses are plain r²SCAN's. The spectrum is of independent electrons on a finer mesh, with the empty bands raised by HSE06's shift. Tauc's line is fitted where α is 30,000 to 200,000 per cm, and no gap is given where it ends well below the cells' lowest transitions. The index is at 633 nm, from ε∞ in a finite field, with that spectrum's dispersion.", "check_against_measurements": {"summary": "Against measurements on dense films and bulk glasses of oxides and oxynitrides, this method's mean error, and its root-mean-square error in a change, were: density 1% low and 5% (45 cases); Young's modulus 18% low and 21% (29 cases); index 1% high and 3% (34 cases); dielectric constant κ 3% low and 37% (76 cases); Tauc gap 13% low and 23% (31 cases, and 1 with no value). Over amorphous materials of all sorts, they were 1% high and 2% for 50 bond lengths, and 1% high and 13% for 53 coordination numbers. No formation energy or thermal conductivity was compared.", "properties": {"density": {"bar": "met", "least_change_taken_as_resolved": "12%"}, "Young's modulus": {"bar": "missed, with an error in a change of 21% (23% among films), against a bar of 11% and 64% for predicting no change", "least_change_taken_as_resolved": "26%"}, "refractive index": {"bar": "missed, with an error in a change of 4.1% among films, against a bar of 3.5% and 19% for predicting no change", "least_change_taken_as_resolved": "7%"}, "dielectric constant κ": {"bar": "missed, with an error in a change of 37% (45% among films), against a bar of 15% and 90% for predicting no change", "least_change_taken_as_resolved": "57%"}, "mean bond length": {"bar": "missed, with an error in a change of 2.7% among films, against a bar of 2% and 22% for predicting no change", "least_change_taken_as_resolved": "4%"}, "mean coordination number": {"bar": "missed, with an error in a change of 13% (15% among films), against a bar of 10% and 69% for predicting no change", "least_change_taken_as_resolved": "17%"}}}, "density_g_per_cm3": {"mean": 5.382, "standard_error": 0.066, "cells": 6}, "youngs_modulus_gpa": {"mean": 128.569, "standard_error": 3.952, "cells": 6}, "refractive_index": {"mean": 1.927, "standard_error": 0.015, "cells": 4}, "static_dielectric_constant": {"mean": 12.433, "standard_error": 0.766, "cells": 4}, "tauc_gap_ev": {"mean": 2.893, "standard_error": 0.083, "cells": 4}, "mean_coordination": {"mean": 5.081, "standard_error": 0.044, "cells": 6}, "mean_bond_length_angstrom": {"mean": 1.978, "standard_error": 0.003, "cells": 6}, "formation_energy_ev_per_atom": {"mean": -2.151, "standard_error": 0.005, "cells": 6}, "reuss_lower_bound_on_youngs_modulus_gpa": 119.984, "neighbours": {"Al": {"O": {"number": 4.736, "median_distance_angstrom": 1.83}}, "O": {"Al": {"number": 0.955, "median_distance_angstrom": 1.83}, "Sn": {"number": 1.406, "median_distance_angstrom": 2.058}, "Zn": {"number": 0.969, "median_distance_angstrom": 2.009}}, "Sn": {"O": {"number": 5.77, "median_distance_angstrom": 2.058}}, "Zn": {"O": {"number": 4.613, "median_distance_angstrom": 2.009}}}, "spectrum": {"note": "Near and below the gap it includes the defect states that so fast a quench leaves.", "photon_energy_ev": [1.9, 2.4, 2.9, 3.4, 3.9, 4.4, 4.9, 5.4, 5.9], "epsilon_2": [0.0, 0.0, 0.021, 0.114, 0.296, 0.609, 0.877, 1.094, 1.341]}, "notes_on_the_results": {"remarks": ["HSE06's highest filled and lowest empty levels at Γ, which may be a defect's, lie 2.73, 2.90, 2.92, 2.74 eV apart in the cells. It puts the six levels on each side of the gap 1.20 eV further apart, on average, than r²SCAN does.", "Tauc's line is fitted to the cells' mean r²SCAN spectrum of independent electrons, raised by that much, where α is 30,000 to 200,000 cm⁻¹. α first reaches 10,000 cm⁻¹ at 3.45 eV and 100,000 cm⁻¹ at 4.85 eV.", "The cells' own indices are 1.967, 1.910, 1.934, 1.897, and those cells' mean density is 5.412 g/cm³."]}, "run_times": ["melt and quench on the learned potential PET-MAD-S 1.6 (with VASP's single points, to correct its pressure), 6 runs (96 to 101 atoms): 3,103 to 5,997 s each on 16 vCPUs (AMD EPYC, Intel Xeon).", "r²SCAN+rVV10 relaxation in VASP, 6 runs (96 to 101 atoms): 564 to 13,617 s each on 16 vCPUs (AMD EPYC, Intel Xeon).", "r²SCAN response to a field in VASP, 4 runs (96 to 101 atoms): 2,035 to 2,401 s each on 16 vCPUs (AMD EPYC).", "r²SCAN+rVV10 force constants in VASP, 4 runs (96 to 101 atoms): 1,401 to 1,539 s each on 16 vCPUs (AMD EPYC, Intel Xeon).", "r²SCAN+rVV10 elastic constants in VASP, 6 runs (96 to 101 atoms): 1,741 to 4,550 s each on 16 vCPUs (AMD EPYC, Intel Xeon).", "HSE06 levels in VASP, 4 runs (96 to 101 atoms): 207 to 283 s each on 16 vCPUs (AMD EPYC, Intel Xeon).", "r²SCAN optical spectrum in VASP, 4 runs (96 to 101 atoms): 1,297 to 1,765 s each on 16 vCPUs (AMD EPYC, Intel Xeon)."]}